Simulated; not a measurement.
{"formula": "LaAg7Al5", "space_group": "Imm2", "property": "Bader charges", "method": {"name": "r²SCAN, with Bader's analysis of the density", "program": "our DFT code", "known_error": "In our tests on over 100 crystals, our DFT code's and VASP's mean charges of an element differed by 0.01 e in the median, and by about 0.3 e at most, in perchlorates, where our DFT code's match a calculation with all the electrons."}, "notes": ["Sites are numbered by element in the order of the structure's list, and are given only where an element's atoms differ by 0.05 e or more.", "A Bader charge is not an oxidation state: in a salt it's usually smaller, and in an alloy it also counts how the atoms share the space.", "Our own script averages the atoms' charges, and gives any maximum of the density on a bond between two like atoms of a non-metal or metalloid to those atoms.", "Electrons between the atoms, as in an electride, count as an atom's unless the density has a maximum there."], "structure": {"cell": {"a": 5.376, "b": 9.38, "c": 9.26}, "sites": [["La", "2a", 0, 0, 0], ["Ag", "2a", 0, 0, 0.34], ["Ag", "2a", 0, 0, 0.65], ["Ag", "2b", 0, 0.5, 0.2756], ["Ag", "4d", 0, 0.2887, 0.5048], ["Ag", "4d", 0, 0.3473, 0.9945], ["Al", "2b", 0, 0.5, 0.7279], ["Al", "8e", 0.2483, 0.2541, 0.2509]], "relaxed_in": "r²SCAN", "starting_structure": "a calculated one from the Alexandria database"}, "values": {"mean_charges_e": {"La": 1.48, "Ag": -0.71, "Al": 0.69}, "charges_of_unlike_sites_e": {"Ag1": -0.63, "Ag2": -0.44, "Ag3": -0.85, "Ag4": -0.95, "Ag5": -0.57, "Al1": 0.4, "Al2": 0.77}, "mean_basin_volumes_Å3": {"La": 21.7, "Ag": 21.0, "Al": 13.0}}, "ground_state": {"method": "r²SCAN", "program": "our DFT code", "energy_above_hull_meV_per_atom": 0, "magnetic_order": "none"}, "run_times": {"this_property": ["Our DFT code, r²SCAN single point with Bader charges (13 atoms, 384 k-points): 24 s on 16 vCPUs (AMD EPYC)."]}}